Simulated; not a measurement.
{"formula": "SrAg2In", "space_group": "P6_3/mmc", "property": "orbital make-up of the electronic states", "method": {"name": "r²SCAN, with Löwdin's projections of the states", "program": "our DFT code", "known_error": "In our tests on 61 crystals, our DFT code and VASP agreed within 0.05 eV on a centre and 1 point on a share nine times in ten, but another choice of orbitals often changes a share by 10 to 60% of itself, and typically moves a centre by 0.1 eV, or by 0.3 for an early metal's d and 0.7 for a metal's p."}, "notes": ["Our DFT code projects the states on free atoms' orbitals, made orthogonal by Löwdin's method, and our own script averages over energy, so counts and shares are approximate.", "A shell's centre is the mean energy of the middle 80% of its filled states, over all its element's atoms, and its marks are the means around their 10% and 90% points. Its count includes its share of the bonds, so a formally empty shell has one too.", "Energies are from the Fermi level, and states are counted down to −12 eV, or −17 for In 5s and In 5p. A shell may have gaps between its marks, so its centre is a mean and needn't be a level. Weight in a distant band can pull a mark far out, and the centre too.", "Densities of states are of both spins, and are converged to about 5%, except beside narrow peaks and in dips. Those at the Fermi level are averaged over about 0.1 eV, so beside a steep edge they take in its tail.", "The rest of the states lies in shells that aren't named, such as most elements' outer s, or in no orbital, as between the atoms. Most metals' empty p shells aren't projected on, so their neighbours' counts and shares take in part of that weight.", "The empty d shell of Sr is projected on for the shares, and not for the counts.", "The d shell of Sr is wide enough to take in part of the neighbours' states, so its weight at the Fermi level can be too high.", "These states are calculated without spin–orbit coupling, which would split In 5p."], "structure": {"cell": {"a": 4.8, "c": 10.472}, "sites": [["Sr", "2c", "1/3", "2/3", 0.25], ["Ag", "4f", "1/3", "2/3", 0.5564], ["In", "2a", 0, 0, 0]], "relaxed_in": "r²SCAN", "starting_structure": "a calculated one from the Alexandria database"}, "values": {"filled_shells": {"Ag 4d": {"electrons_per_atom": 9.8, "centre_eV": -5.11, "lower_mark_eV": -5.8, "upper_mark_eV": -4.4}, "In 5s": {"electrons_per_atom": 1.5, "centre_eV": -5.77, "lower_mark_eV": -7.5, "upper_mark_eV": -1.7}, "In 5p": {"electrons_per_atom": 3.0, "centre_eV": -2.09, "lower_mark_eV": -5.6, "upper_mark_eV": -0.3}}, "states_at_the_fermi_level_per_eV_per_atom": 0.43, "mean_states_per_eV_per_atom_in_ranges_from_the_fermi_level": {"−1.5 to 0 eV": 0.41, "−0.3 to 0 eV": 0.43, "0 to 0.3 eV": 0.46, "0 to 1.5 eV": 0.44}, "shares_at_the_fermi_level_percent": {"In 5p": 48, "Sr 4d": 24, "Ag 4d": 6, "In 5s": 2, "the rest": 20}, "states_at_the_fermi_level_per_eV_per_atom_of_its_element": {"Sr 4d": 0.41, "Ag 4d": 0.047, "In 5s": 0.041, "In 5p": 0.83}}, "ground_state": {"method": "r²SCAN", "program": "our DFT code", "energy_above_hull_meV_per_atom": 55, "magnetic_order": "none"}, "notes_on_the_results": {"notes": ["Within 1.5 eV of the Fermi level the density of states, per eV and atom and averaged over about 0.1 eV, is highest (0.57) at +0.85 eV. It stays above half of that from −1.88 to +1.28 eV, which reaches beyond those 1.5 eV. Within 1.5 eV of the Fermi level it is lowest (0.22) at the upper end of that range.", "The remaining notes are on the crystal's structure and ground state.", "Another structure of this formula, one from Alexandria in space group Pnma, lies 14 meV per atom below the crystal."]}, "run_times": {"this_property": ["Our DFT code, r²SCAN single point with density of states, 2 runs (8 atoms, 324 k-points, 1,792-point k-mesh for the density of states): 19 s each on 16 vCPUs (Intel Xeon).", "Of these, the runs added for the analysis of the shells (methods run: r²SCAN) used 5.1 vCPU-minutes.", "Of these, the runs added for the analysis of the Fermi level (methods run: r²SCAN) used 5.1 vCPU-minutes.", "A calculation may also rest on runs that weren't added for it."]}}